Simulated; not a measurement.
{"series": "Ions by the loss of Cl from CoClBrₙ, in the gas", "what_changes": "the number of Br ligands, n", "about": "These values are gathered from the members' own records, and the series may have further members that aren't given here. A pair of members is compared in the methods that have both. The methods disagree on it if two put it in opposite orders, each by more than any stated margin, and it's otherwise too close to tell if one is within that margin. Signs are counted likewise. A percentage is null where the mean size is within the margin. Agreement between methods doesn't show that they're right.", "quantities": [{"quantity": "the threshold at 0 K of dissociative attachment, with the electron on what is lost, in eV", "methods_and_checks": ["A threshold is the least energy that an electron has to bring for the parts at rest, with no barrier or resonance calculated, and a negative one means that the step gives out energy. Single points in PySCF, in a triple-zeta basis with diffuse functions (quadruple zeta for CCSD(T)), on ωB97X-D3(BJ) structures, with a shared spin–orbit shift and, unless the value is vertical, zero-point energy. A member may never have been made. Each ion has the lowest form that any start reached. Other isomers weren't searched for, and may lie lower. Thresholds of attachment aren't checked against measurements."], "members": [{"member": "e⁻ + CoCl → Co + Cl⁻", "note": "The double hybrid lies 0.62 eV outside the other functionals' range for this value. Either side may be wrong, as where one determinant describes a species badly. In the reference determinant of CCSD(T), CoCl is a mixture of spins (⟨S²⟩ is 2.62, against 2.00 for a pure triplet), which makes CCSD(T) and B2GP-PLYP-D3(BJ) less sure. Its own record has more doubts.", "ωB97M-V": 0.57, "PBE0-D3(BJ)": 0.36, "r²SCAN-D4": 0.39, "B2GP-PLYP-D3(BJ)": -0.27, "CCSD(T)": 0.42}, {"member": "e⁻ + CoClBr → CoBr + Cl⁻", "note": "In the reference determinant of B2GP-PLYP-D3(BJ), CoBr is a mixture of spins (⟨S²⟩ is 2.90, against 2.00 for a pure triplet), which makes B2GP-PLYP-D3(BJ) less sure. In B2GP-PLYP-D3(BJ), CoBr slid away from the electronic state that it started in.", "ωB97M-V": 0.51, "PBE0-D3(BJ)": 0.67, "r²SCAN-D4": 0.72, "B2GP-PLYP-D3(BJ)": 1.09, "CCSD(T)": 0.76}, {"member": "e⁻ + CoClBr2 → CoBr2 + Cl⁻", "ωB97M-V": -1.94, "PBE0-D3(BJ)": -1.52, "r²SCAN-D4": -0.97, "B2GP-PLYP-D3(BJ)": -1.73, "CCSD(T)": -1.63}], "agreement": {"margin": 0.05, "all methods": {"on_each_member's_sign": {"agree": 2, "disagree": 1}, "on_each_pair's_order": {"agree": 2, "disagree": 1}}, "PBE0-D3(BJ) against ωB97M-V": {"on_each_member's_sign": {"agree": 3, "disagree": 0}, "on_each_pair's_order": {"agree": 2, "disagree": 1}, "mean_difference": 0.123, "mean_absolute_difference_as_percent_of_the_mean_size": 26.2, "mean_absolute_difference_in_changes_between_members_as_percent_of_their_mean_size": 25.1}, "r²SCAN-D4 against ωB97M-V": {"on_each_member's_sign": {"agree": 3, "disagree": 0}, "on_each_pair's_order": {"agree": 2, "disagree": 1}, "mean_difference": 0.333, "mean_absolute_difference_as_percent_of_the_mean_size": 45.0, "mean_absolute_difference_in_changes_between_members_as_percent_of_their_mean_size": 45.8}, "B2GP-PLYP-D3(BJ) against ωB97M-V": {"on_each_member's_sign": {"agree": 2, "disagree": 1}, "on_each_pair's_order": {"agree": 2, "disagree": 1}, "mean_difference": -0.0167, "mean_absolute_difference_as_percent_of_the_mean_size": 54.0, "mean_absolute_difference_in_changes_between_members_as_percent_of_their_mean_size": 56.6}, "CCSD(T) against ωB97M-V": {"on_each_member's_sign": {"agree": 3, "disagree": 0}, "on_each_pair's_order": {"agree": 2, "disagree": 1}, "mean_difference": 0.137, "mean_absolute_difference_as_percent_of_the_mean_size": 23.5, "mean_absolute_difference_in_changes_between_members_as_percent_of_their_mean_size": 18.3}}}, {"quantity": "the threshold at 0 K of dissociative ionisation, in eV", "methods_and_checks": ["A threshold is the least energy that an electron has to bring for the parts at rest, with no barrier or resonance calculated, and a negative one means that the step gives out energy. Single points in PySCF, in a triple-zeta basis with diffuse functions (quadruple zeta for CCSD(T)), on ωB97X-D3(BJ) structures, with a shared spin–orbit shift and, unless the value is vertical, zero-point energy. A member may never have been made. Each ion has the lowest form that any start reached. Other isomers weren't searched for, and may lie lower. The check that follows covers only the members that are marked as within it. On 16 measured thresholds of dissociative ionisation (of halomethanes, three hydrides and three carbonyls), ωB97M-V is off by a mean of 0.25 eV (2.1%), which passes the limit of 3% that was set beforehand, as do its trends."], "members": [{"member": "e⁻ + CoCl → Co⁺ + Cl + 2 e⁻", "note": "The double hybrid lies 0.75 eV outside the other functionals' range for this value. Either side may be wrong, as where one determinant describes a species badly. In the reference determinant of CCSD(T), CoCl is a mixture of spins (⟨S²⟩ is 2.62, against 2.00 for a pure triplet), which makes CCSD(T) and B2GP-PLYP-D3(BJ) less sure. Its own record has more doubts.", "ωB97M-V": 11.41, "PBE0-D3(BJ)": 11.5, "r²SCAN-D4": 11.94, "B2GP-PLYP-D3(BJ)": 10.66, "CCSD(T)": 11.34}, {"member": "e⁻ + CoClBr → CoBr⁺ + Cl + 2 e⁻", "note": "In r²SCAN-D4, CoBr⁺ slid away from the electronic state that it started in.", "ωB97M-V": 12.74, "PBE0-D3(BJ)": 12.64, "r²SCAN-D4": 12.77, "B2GP-PLYP-D3(BJ)": 12.69, "CCSD(T)": 12.81}, {"member": "e⁻ + CoClBr2 → CoBr2⁺ + Cl + 2 e⁻", "note": "The triplet of CoBr2⁺ lies too close to its quintet to be sure of its spin.", "ωB97M-V": 12.1, "PBE0-D3(BJ)": 11.96, "r²SCAN-D4": 12.13, "B2GP-PLYP-D3(BJ)": 11.83, "CCSD(T)": 12.07}], "agreement": {"margin": 0.05, "all methods": {"on_each_member's_sign": {"agree": 3, "disagree": 0}, "on_each_pair's_order": {"agree": 3, "disagree": 0}}, "PBE0-D3(BJ) against ωB97M-V": {"on_each_member's_sign": {"agree": 3, "disagree": 0}, "on_each_pair's_order": {"agree": 3, "disagree": 0}, "mean_difference": -0.05, "mean_absolute_difference_as_percent_of_the_mean_size": 0.9, "mean_absolute_difference_in_changes_between_members_as_percent_of_their_mean_size": 17.3}, "r²SCAN-D4 against ωB97M-V": {"on_each_member's_sign": {"agree": 3, "disagree": 0}, "on_each_pair's_order": {"agree": 3, "disagree": 0}, "mean_difference": 0.197, "mean_absolute_difference_as_percent_of_the_mean_size": 1.6, "mean_absolute_difference_in_changes_between_members_as_percent_of_their_mean_size": 37.6}, "B2GP-PLYP-D3(BJ) against ωB97M-V": {"on_each_member's_sign": {"agree": 3, "disagree": 0}, "on_each_pair's_order": {"agree": 3, "disagree": 0}, "mean_difference": -0.357, "mean_absolute_difference_as_percent_of_the_mean_size": 3.0, "mean_absolute_difference_in_changes_between_members_as_percent_of_their_mean_size": 52.6}, "CCSD(T) against ωB97M-V": {"on_each_member's_sign": {"agree": 3, "disagree": 0}, "on_each_pair's_order": {"agree": 3, "disagree": 0}, "mean_difference": -0.01, "mean_absolute_difference_as_percent_of_the_mean_size": 0.5, "mean_absolute_difference_in_changes_between_members_as_percent_of_their_mean_size": 10.5}}}, {"quantity": "the threshold at 0 K of dissociative attachment, with the electron on what remains, in eV", "methods_and_checks": ["A threshold is the least energy that an electron has to bring for the parts at rest, with no barrier or resonance calculated, and a negative one means that the step gives out energy. Single points in PySCF, in a triple-zeta basis with diffuse functions (quadruple zeta for CCSD(T)), on ωB97X-D3(BJ) structures, with a shared spin–orbit shift and, unless the value is vertical, zero-point energy. A member may never have been made. Each ion has the lowest form that any start reached. Other isomers weren't searched for, and may lie lower. Thresholds of attachment aren't checked against measurements."], "members": [{"member": "e⁻ + CoCl → Co⁻ + Cl", "note": "The double hybrid lies 0.63 eV outside the other functionals' range for this value. Either side may be wrong, as where one determinant describes a species badly. In the reference determinant of CCSD(T), CoCl is a mixture of spins (⟨S²⟩ is 2.62, against 2.00 for a pure triplet), which makes CCSD(T) and B2GP-PLYP-D3(BJ) less sure. Its own record has more doubts.", "ωB97M-V": 3.16, "PBE0-D3(BJ)": 3.01, "r²SCAN-D4": 3.05, "B2GP-PLYP-D3(BJ)": 2.37, "CCSD(T)": 2.88}, {"member": "e⁻ + CoClBr → CoBr⁻ + Cl", "note": "The methods disagree on the spin of CoBr⁻: the doublet is lower in B2GP-PLYP-D3(BJ), by up to 0.02 eV. The relaxed CoBr⁻ is taken as the quartet in every method.", "ωB97M-V": 2.72, "PBE0-D3(BJ)": 2.71, "r²SCAN-D4": 2.69, "B2GP-PLYP-D3(BJ)": 2.83, "CCSD(T)": 2.77}, {"member": "e⁻ + CoClBr2 → CoBr2⁻ + Cl", "ωB97M-V": -1.02, "PBE0-D3(BJ)": -0.54, "r²SCAN-D4": 0.0, "B2GP-PLYP-D3(BJ)": -1.12, "CCSD(T)": -0.72}], "agreement": {"margin": 0.05, "all methods": {"on_each_member's_sign": {"agree": 2, "disagree": 0, "too_close_to_tell": 1}, "on_each_pair's_order": {"agree": 2, "disagree": 1}}, "PBE0-D3(BJ) against ωB97M-V": {"on_each_member's_sign": {"agree": 3, "disagree": 0}, "on_each_pair's_order": {"agree": 3, "disagree": 0}, "mean_difference": 0.107, "mean_absolute_difference_as_percent_of_the_mean_size": 9.3, "mean_absolute_difference_in_changes_between_members_as_percent_of_their_mean_size": 15.1}, "r²SCAN-D4 against ωB97M-V": {"on_each_member's_sign": {"agree": 2, "disagree": 0, "too_close_to_tell": 1}, "on_each_pair's_order": {"agree": 3, "disagree": 0}, "mean_difference": 0.293, "mean_absolute_difference_as_percent_of_the_mean_size": 16.8, "mean_absolute_difference_in_changes_between_members_as_percent_of_their_mean_size": 27.0}, "B2GP-PLYP-D3(BJ) against ωB97M-V": {"on_each_member's_sign": {"agree": 3, "disagree": 0}, "on_each_pair's_order": {"agree": 2, "disagree": 1}, "mean_difference": -0.26, "mean_absolute_difference_as_percent_of_the_mean_size": 14.5, "mean_absolute_difference_in_changes_between_members_as_percent_of_their_mean_size": 21.5}, "CCSD(T) against ωB97M-V": {"on_each_member's_sign": {"agree": 3, "disagree": 0}, "on_each_pair's_order": {"agree": 3, "disagree": 0}, "mean_difference": 0.0233, "mean_absolute_difference_as_percent_of_the_mean_size": 9.1, "mean_absolute_difference_in_changes_between_members_as_percent_of_their_mean_size": 13.9}}}]}